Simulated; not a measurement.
{"formula": "Al10Si2O19", "space_group": "Pm", "property": "spin–orbit splittings at the band edges", "method": {"name": "r²SCAN with spin–orbit coupling", "program": "dft", "known_error": "In our tests on 11 semiconductors with no atom heavier than tellurium, r²SCAN's split-off energies were typically 5% under the measured ones (in Carrier and Wei, arXiv:cond-mat/0403409), while its gaps are usually too narrow, and its spin splittings have had only one test against measurement (Sakano et al., arXiv:1205.3005)."}, "notes": ["The bands, and so the gap, were made self-consistent with spin–orbit coupling, with no atom moved.", "Coordinates of k are in the reciprocal axes of the conventional cell.", "The remaining notes are on the crystal's structure and ground state.", "The gap in r²SCAN is typically 20 to 30% too narrow, by our tests."], "caution": "The crystal's structure or ground state is in some doubt; see the notes after the results.", "structure": {"cell": {"a": 7.392, "b": 2.907, "c": 16.04, "beta": 90.09}, "sites": [["Al", "1a", 0, 0, 0], ["Al", "1a", 0.0256, 0, 0.2399], ["Al", "1a", 0.0871, 0, 0.5488], ["Al", "1a", 0.5062, 0, 0.5267], ["Al", "1a", 0.5989, 0, 0.9764], ["Al", "1a", 0.897, 0, 0.8201], ["Al", "1b", 0.2395, 0.5, 0.3914], ["Al", "1b", 0.2623, 0.5, 0.8842], ["Al", "1b", 0.7388, 0.5, 0.1352], ["Al", "1b", 0.7685, 0.5, 0.6535], ["Si", "1a", 0.3919, 0, 0.6997], ["Si", "1a", 0.4129, 0, 0.2333], ["O", "1a", 0.1238, 0, 0.3416], ["O", "1a", 0.1278, 0, 0.8415], ["O", "1a", 0.229, 0, 0.1821], ["O", "1a", 0.3072, 0, 0.6049], ["O", "1a", 0.3785, 0, 0.4377], ["O", "1a", 0.4217, 0, 0.9029], ["O", "1a", 0.5979, 0, 0.1801], ["O", "1a", 0.6063, 0, 0.6854], ["O", "1a", 0.8134, 0, 0.9234], ["O", "1a", 0.8714, 0, 0.0901], ["O", "1a", 0.912, 0, 0.6215], ["O", "1b", 0.0923, 0.5, 0.4908], ["O", "1b", 0.1272, 0.5, 0.9827], ["O", "1b", 0.3403, 0.5, 0.7435], ["O", "1b", 0.4198, 0.5, 0.2897], ["O", "1b", 0.5917, 0.5, 0.0359], ["O", "1b", 0.6265, 0.5, 0.5494], ["O", "1b", 0.8432, 0.5, 0.765], ["O", "1b", 0.8971, 0.5, 0.2271]], "relaxed_in": "r²SCAN", "starting_structure": "a calculated one from the Materials Project"}, "values": {"r²SCAN_gap_without_the_coupling_eV": 4.44, "r²SCAN_gap_with_the_coupling_eV": 4.44, "valence_top_at": "zone-boundary point k = (0.5, 0, −0.5)", "conduction_bottom_at": "Γ", "valence_spin_splitting_meV": 0, "valence_spin_splitting_coefficient_α_eV_Å": "under 0.05", "conduction_spin_splitting_meV": 0, "conduction_spin_splitting_coefficient_α_eV_Å": "under 0.05"}, "ground_state": {"method": "r²SCAN", "program": "dft", "energy_above_hull_meV_per_atom": 88, "magnetic_order": "none"}, "notes_on_the_results": {"notes": ["Without the coupling, neither edge is a threefold level that lies clear of the other bands, so no split-off energy is given.", "Spins at the valence edge: the band's two branches lie within 1 meV of each other. Near the zone-boundary point k = (0.5, 0, −0.5) they have no splitting that is linear in k, or one with a coefficient under 0.05 eV Å. The fit gives about 0.013, which is too small to be resolved here.", "Spins at the conduction edge: the band's two branches lie within 1 meV of each other. Near Γ they have no splitting that is linear in k, or one with a coefficient under 0.05 eV Å. The fit gives about 0.005, which is too small to be resolved here.", "The remaining notes are on the crystal's structure and ground state.", "Another structure of this formula, one from the Materials Project in space group Pm too but with its atoms arranged differently, lies 13 meV per atom below the crystal."]}, "run_times": {"this_property": ["r²SCAN+SOC single point with band energies (31 atoms, 30 k-points, with a search for the band edges over many further k-points): 2.3 min on 16 vCPUs (AMD EPYC)."]}}